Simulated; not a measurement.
{"formula": "TaMo4Si3", "space_group": "I4/mcm", "property": "relaxed structure and formation energy", "method": {"name": "r²SCAN", "program": "dft", "known_error": "On alloys and other crystals with few anions or none in our tests, it missed measured formation enthalpies by 0.05 eV per atom and volumes by 1.5% on average. Its competing phases and elements may have used any of our builds. Put on one zero, their energies agreed within 0.13 meV per atom in nine of ten, but about one magnetic run in fifty ended in another state."}, "notes": ["A learned potential took the relaxation's first steps, and DFT finished it. No distortion of lower symmetry was looked for, except any that an order of spins or orbitals brings, so the crystal may be unstable against one.", "The values with spin–orbit coupling rest on a further run, with no atom moved. All the others leave it out.", "The hull is built from a list of measured and predicted phases of these elements, in the same method. Most of those were relaxed by a learned potential and then loosely by DFT, which in a few left the potential's cell as it was.", "In our tests the cohesive energies of 22 transition metals missed by 0.4 eV per atom on average, and a compound carries its elements' errors in proportion.", "The states at the Fermi level are averaged over about 0.1 eV.", "A label such as Si1 counts that element's sites, in the structure's order.", "The formation energy is relative to bcc Ta, bcc Mo and diamond Si.", "Our list of phases has no other structure of this formula, so none was compared."], "structure": {"cell": {"a": 9.668, "c": 4.982}, "sites": [["Ta", "4b", 0, 0.5, 0.25], ["Mo", "16k", 0.072, 0.2235, 0], ["Si", "4a", 0, 0, 0.25], ["Si", "8h", 0.172, 0.672, 0]], "relaxed_in": "r²SCAN", "before_relaxation": {"source": "a calculated one, made by putting other elements into a structure from the Materials Project or the Crystallography Open Database and relaxing it with the learned potential PET-OMat", "space_group": "I4/mcm", "cell": {"a": 9.696, "c": 5.025}, "sites": [["Ta", "4b", 0, 0.5, 0.25], ["Mo", "16k", 0.0726, 0.2226, 0], ["Si", "4a", 0, 0, 0.25], ["Si", "8h", 0.1704, 0.6704, 0]]}}, "values": {"formation_energy_eV_per_atom": -0.41, "energy_above_hull_meV_per_atom": 57, "cohesive_energy_eV_per_atom": 5.97, "band_gap_eV": 0.0, "states_at_fermi_level_per_eV_per_atom": 0.59, "unenhanced_sommerfeld_coefficient_mJ_per_K2_per_mol_of_atoms": 1.39, "density_g_per_cm3": 9.26, "volume_Å3_per_atom": 14.55, "magnetic_order": "none", "formation_energy_with_spin_orbit_eV_per_atom": -0.409, "band_gap_with_spin_orbit_eV": 0.0, "states_at_fermi_level_with_spin_orbit_per_eV_per_atom": 0.59, "dimensions_of_bonding": 3, "is_polar": false, "nearest_neighbours_Å": {"Si–Si": 2.49, "Ta–Ta": 2.49, "Mo–Si": 2.52}, "neighbours": {"Ta": "2 Ta at 2.49 Å, 4 Si at 2.66 Å and 8 Mo at 3.03 Å", "Mo": "6 Si at 2.52 to 2.86 Å, 7 Mo (3 at 2.80 to 2.85 and 4 at 3.21 to 3.24 Å) and 2 Ta at 3.03 Å", "Si1": "2 Si at 2.49 Å and 8 Mo at 2.59 Å", "Si2": "8 Mo (2 at 2.52, 2 at 2.57 and 4 at 2.86 Å) and 2 Ta at 2.66 Å"}, "lowest_mixture_of_other_formulas": [{"formula": "Mo5Si3", "space_group": "I4/mcm", "share_of_atoms": 0.571, "formation_energy_eV_per_atom": -0.399, "structure_is_from": "the Materials Project"}, {"formula": "TaMoSi", "space_group": "P-62m", "share_of_atoms": 0.375, "formation_energy_eV_per_atom": -0.569, "structure_is_from": "OQMD"}, {"formula": "MoSi2", "space_group": "I4/mmm", "share_of_atoms": 0.054, "formation_energy_eV_per_atom": -0.471, "structure_is_from": "the Materials Project"}], "energy_above_that_mixture_meV_per_atom": 57}, "notes_on_the_results": {"notes": ["No lower state came from starting with parallel or opposed spins."]}, "run_times": {"relaxation_and_ground_state": ["The learned potential PET-MAD, first guess at the structure, which DFT may not use (16 atoms): 11 s on 4 vCPUs (Intel Xeon).", "r²SCAN single point, 9 runs: from 5 s (16 atoms, 160 k-points, light settings) to 67 s (32 atoms, 80 k-points, spin-polarised, light settings) on 4 vCPUs, summing to 4.0 min.", "r²SCAN single point, 2 runs (spin-polarised, light settings): 5 s (16 atoms, 160 k-points) and 25 s (32 atoms, 80 k-points) on 16 vCPUs (AMD EPYC).", "r²SCAN relaxation (16 atoms, 160 k-points, 5 steps): 14 s on 4 vCPUs (Intel Xeon 6975P-C).", "r²SCAN single point with band energies (16 atoms, 180 k-points, bands at 129 k-points): 34 s on 16 vCPUs (Intel Xeon).", "r²SCAN single point with density of states (16 atoms, 81 k-points, 648-point k-mesh for the density of states): 12 s on 4 vCPUs (Intel Xeon 6975P-C).", "r²SCAN+SOC single point with density of states (16 atoms, 81 k-points, 648-point k-mesh for the density of states): 4 s on one H100 GPU.", "Together these used 36 vCPU-minutes and 4 s of an H100."]}}